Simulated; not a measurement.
{"formula": "BiGeTe3", "space_group": "P-31m", "property": "point defect", "of": {"defect": "Sb on Te's site"}, "method": {"name": "HSE06 supercell at one k-point, with the atoms held where r²SCAN+rVV10 left them after a search in PBEsol, and corrected for its size", "program": "VASP 6.6.1, with our DFT code for the band gap and the permittivities, our DFT code for the step to the valence-band top, and pydefect 0.10.1 for the correction", "known_error": "Only two deep acceptors' levels were checked, which were 0.06 and 0.13 eV deeper than measured. Any check of this hybrid's levels against measurement, here or in the notes, used r²SCAN's step from the supercell's highest filled level to the valence-band top. None was repeated with the hybrid's own step, which is used here. That step is calculated in our DFT code, and is taken to be the same in VASP."}, "notes": ["Charges from +1 to −1 were calculated, in a supercell of 50 atoms whose images lie 10.3 Å apart. There, at one mean-value k-point, away from Γ, VASP relaxed nine defect structures with PBEsol, and then, with r²SCAN+rVV10, the best at each charge that the defect held. A relaxation stops, often at its first step in the second functional, once it is predicted to gain under 4 meV more in the first or 8 meV in the second, and that gain is counted. One that runs out of steps may have up to 50 meV left. The size correction (after Kumagai and Oba) uses a static permittivity of 11 to 36 by axis, from our DFT code's perturbation theory with r²SCAN. That functional gives this crystal a direct gap of only 0.54 eV, so the permittivity is a rough one, from a coarse k-mesh that avoids the points of high symmetry.", "Only the nearest neighbours are listed, so longer bonds may be left out.", "The remaining notes are on the crystal's structure and ground state.", "Without spin–orbit coupling, the gap in r²SCAN+rVV10 of a compound of Pb, Bi or Po can be far wider than the real one, as it is in PbTe and Bi₂Te₃.", "With spin–orbit coupling a gap in r²SCAN+rVV10 is usually too narrow, so it needn't be nearer the real one than the gap without."], "caution": "Some of these results are doubtful; see the notes after them.", "structure": {"cell": {"a": 7.359, "c": 7.258}, "sites": [["Bi", "2c", "1/3", "2/3", 0], ["Ge", "2e", 0, 0, 0.1661], ["Te", "6k", 0.3349, 0, 0.277]], "relaxed_in": "r²SCAN+rVV10", "starting_structure": "a calculated one, made by putting other elements into a structure from the Materials Project or the Crystallography Open Database and relaxing it with the learned potential PET-OMat"}, "values": {"host_band_gap_eV": 0.75, "stable_charges": [1, -1], "further_charges_may_be_stable": true, "transition_levels": [{"charges": "+1/-1", "above_valence_band_eV": null, "below_conduction_band_eV": null}]}, "ground_state": {"method": "r²SCAN+rVV10", "program": "our DFT code", "energy_above_hull_meV_per_atom": 0, "magnetic_order": "none"}, "notes_on_the_results": {"notes": ["VASP then ran HSE06 on three of the defect's structures and on the perfect cell, with the atoms held. Those are the states that were stable in r²SCAN or might become so, and the hybrid hasn't tested any other charge. The valence-band top is the perfect cell's highest level, moved by HSE06's own step from its k-point to the true top, and the gap of 0.7 eV is HSE06's by our DFT code. Spin–orbit coupling is left out, and may narrow that gap by up to about 1 eV. The step from the perfect cell's highest filled level to the valence-band top is 0.36 eV, by two HSE06 runs in our DFT code on r²SCAN+rVV10's structures: the perfect supercell at its one k-point, and the crystal's own cell on a k-mesh. Having only one k-point shifts that level, usually downwards through the exact exchange, and counting the step from it cancels that error.", "As the Fermi level rises through the gap, the defect's charge goes from +1 to −1. A charge between +1 and −1 may be stable too.", "At a charge of −1, it has 1 Ge at 2.62 Å and 2 Bi at 3.03 to 3.05 Å, where Te had 1 Ge at 2.59 Å and 2 Bi at 3.17 Å. At a charge of +1, it has 1 Ge at 2.68 Å, 1 Te at 2.94 Å and 1 Bi at 3.21 Å, where Te had 1 Ge at 2.59 Å and 1 Bi at 3.17 Å, and lies 0.6 Å off the site.", "A charge of 0 came out stable in r²SCAN, and here its energy is only an estimate, so the level that skips it may be false.", "The level (+1/−1) lies so near the valence-band top that the charge +1 may not be stable.", "With two or more holes, this defect may have a lower structure than the search found, since the atoms around it can then bond or move in more ways than were tried. So the values that this is likeliest to change aren't given, and the others are for the structures that were found."]}, "run_times": {"this_property": ["Our DFT code, r²SCAN single point, 2 runs (10 atoms): 6 s (36 k-points) and 9 s (5×5×5 k-mesh) on 4 vCPUs (AMD EPYC).", "Our DFT code, r²SCAN single point with band energies (10 atoms, 81 k-points, bands at 66 k-points): 9 s on 16 vCPUs (AMD EPYC).", "Our DFT code, r²SCAN single point with band energies, 2 runs (10 atoms, 81 k-points): 10 s (bands at 22 k-points) and 10 s (bands at 21 k-points) on 4 vCPUs (AMD EPYC).", "Our DFT code, HSE06 single point with band energies (10 atoms, 4×4×4 k-mesh, bands at 1 k-point): 49 s on 16 vCPUs (AMD EPYC).", "Our DFT code, r²SCAN single point with band energies (10 atoms, 4×4×4 k-mesh, bands at 4 k-points): 7 s on 4 vCPUs (Intel Xeon Platinum 8488C).", "Our DFT code, r²SCAN DFPT permittivity and Born charges with their ground state (10 atoms, 3×3×3 k-mesh): 6.8 min on 4 vCPUs (Intel Xeon 6975P-C).", "Our DFT code, r²SCAN DFPT Γ-point phonons with their ground state (10 atoms, 3×3×3 k-mesh): 20 min on 4 vCPUs (AMD EPYC 9R45).", "pydefect, finite-size charge corrections, 10 runs: 2 to 3 s each on 4 vCPUs (AMD EPYC), summing to 22 s.", "Our DFT code, HSE06 single point of the perfect supercell for the step to the valence-band top (50 atoms, 1 k-point): 34 s on 16 vCPUs (Intel Xeon).", "Our DFT code, HSE06 single point with band edges for the step to the valence-band top (10 atoms, 64 k-points): 28 s on 16 vCPUs (Intel Xeon).", "Its runs, timed or not, include those on the perfect crystal, and the semilocal search for the defect's structures."]}}